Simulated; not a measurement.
{"formula": "Ag8Au2Sn", "space_group": "C2/m", "property": "optical response and colour of a metal", "method": {"name": "r²SCAN", "program": "dft", "known_error": "In our tests on 21 metals, its reflectance near 633 nm missed the measured one by 4 percentage points in the median, but by 19 to 28 in copper, TiN and AuAl₂, and in an earlier test by 38 in VN."}, "notes": ["The spectrum is that of independent particles, without local fields or spin–orbit coupling. The free electrons' damping isn't calculated, but taken as 0.1 eV. The transitions between bands are smeared by 0.1 eV, and their lifetimes, which would smooth peaks and dips, are left out.", "A reflectance is a flat surface's at normal incidence, and the colour is that of its mirror reflection in daylight. They and ε are means over polarisations. The film is free-standing and has that mean ε, and the sunlight is AM1.5G. The sphere is far smaller than the wavelength, and a value for a range is a mean over photon energy.", "r²SCAN puts the filled d bands of Ag too high, so any transitions from them begin too low, in a true metal by some tenths of an eV.", "The lowest plasmon is taken as the first energy at which ε₁ rises through zero with an ε₂ under 2, or under 5 if that zero is sharp."], "values": {"unscreened_plasma_energy_of_free_electrons_eV": 6.59, "least_unscreened_plasma_energy_over_polarisations_eV": 6.21, "polarisation_of_plasmon_and_onset": "in the direction in which the crystal conducts best", "lowest_plasmon_eV": null, "interband_onset_eV": null, "reflectance_percent": {"450 nm": 66, "550 nm": 79, "633 nm": 83, "650 nm": 84}, "permittivity_at_633_nm": {"ε1": -18, "ε2": 8.3}, "interband_ε2": {"0.5 eV": 118, "0.75 eV": 61, "1 eV": 37, "1.25 eV": 23, "1.5 eV": 14, "2 eV": 7.5, "3 eV": 4.8, "5 eV": 3.8}, "plasmonic_quality_−ε1/ε2_at_633_nm": 2.2, "colour_CIELAB": {"L*": 91, "a*": -2, "b*": 10, "C*": 11}, "sunlight_absorbed_by_an_opaque_piece_percent": 19, "daylight_through_a_10_nm_film_percent": 39, "width_of_hyperbolic_range_eV": 0.0, "absorption_of_a_small_sphere_in_water_um2_per_um3": {"400 to 700 nm": 28, "700 to 1350 nm": 1.8}, "mean_interband_ε2_from_800_to_2500_nm": 44}, "structure": {"cell": {"a": 14.898, "b": 4.17, "c": 6.572, "beta": 105.68}, "sites": [["Ag", "4i", 0.0921, 0, 0.4583], ["Ag", "4i", 0.1833, 0, 0.9105], ["Ag", "4i", 0.3602, 0, 0.8127], ["Ag", "4i", 0.4533, 0, 0.277], ["Au", "4i", 0.2739, 0, 0.3632], ["Sn", "2a", 0, 0, 0]], "relaxed_in": "r²SCAN", "starting_structure": "a calculated one from the Alexandria database"}, "ground_state": {"method": "r²SCAN", "program": "dft", "energy_above_hull_meV_per_atom": 28, "magnetic_order": "none"}, "notes_on_the_results": {"notes": ["The free electrons' plasma energy is 6.59 eV (7.0 along b, 6.5 at 9° from c and 6.2 nearly perpendicular to the bc plane). The plasmon is given for light polarised in the direction in which the crystal conducts best. That polarisation's ε₁ first rises through zero at 6.80 eV, but with an ε₂ of 2.8 that is too damped to count as a plasmon. With such a loss a zero counts only if its width is under a fifth of its energy, and this one's width is more than that energy. That polarisation has no plasmon up to 22 eV.", "For light polarised in the direction in which the crystal conducts best, the ε₂ of the transitions between bands is already over 1 at 0.3 eV, the lowest energy that is looked at, so no onset is given.", "The absorption of a small sphere of it in water has no strong, clear peak between 0.5 and 5 eV, but rises to 104 μm² per μm³ by 5 eV. The sphere's plasmon needs ε₁ near −3.5 and a small ε₂.", "From 6.80 eV to 7.24 eV, ε₁ is negative for one polarisation and positive for another. But to count as hyperbolic it has to be larger in size than ε₂ in both, and no such range is 0.05 eV wide. Within that stretch it comes nearest at 6.98 eV, where ε is −0.09 + 2.7i at 10° from a and 0.09 + 2.7i along b."]}, "run_times": {"this_property": ["r²SCAN single point with independent-particle optics (11 atoms, 336 k-points, 162 bands, k·p interpolation between the k-points): 69 s on 16 vCPUs (AMD EPYC)."]}}